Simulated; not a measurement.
{"formula": "Sc3MgCu2", "space_group": "P4/mmm", "property": "relaxed structure and formation energy", "method": {"name": "r²SCAN", "program": "dft", "known_error": "On alloys and other crystals with few anions or none in our tests, it missed measured formation enthalpies by 0.05 eV per atom and volumes by 1.5% on average. Its competing phases and elements may have used any of our builds. Put on one zero, their energies agreed within 0.13 meV per atom in nine of ten, but about one magnetic run in fifty ended in another state."}, "notes": ["A learned potential took the relaxation's first steps, and DFT finished it. No distortion of lower symmetry was looked for, except any that an order of spins or orbitals brings, so the crystal may be unstable against one.", "The hull is built from a list of measured and predicted phases of these elements, in the same method. Most of those were relaxed by a learned potential and then loosely by DFT, which in a few left the potential's cell as it was.", "In our tests the cohesive energies of 22 transition metals missed by 0.4 eV per atom on average, and a compound carries its elements' errors in proportion.", "The states at the Fermi level are averaged over about 0.1 eV.", "A label such as Sc1 counts that element's sites, in the structure's order.", "The formation energy is relative to hcp Sc (ferromagnetic in r²SCAN, unlike the real metal; the moments lower that metal by about 40 meV per Sc atom), hcp Mg and fcc Cu.", "Our list of phases has no other structure of this formula, so none was compared."], "structure": {"cell": {"a": 3.247, "c": 10.912}, "sites": [["Sc", "1a", 0, 0, 0], ["Sc", "2g", 0, 0, 0.2916], ["Mg", "1d", 0.5, 0.5, 0.5], ["Cu", "2h", 0.5, 0.5, 0.1513]], "relaxed_in": "r²SCAN", "before_relaxation": {"source": "a calculated one from the Alexandria database", "space_group": "P4/mmm", "cell": {"a": 3.261, "c": 10.939}, "sites": [["Sc", "1a", 0, 0, 0], ["Sc", "2g", 0, 0, 0.2951], ["Mg", "1d", 0.5, 0.5, 0.5], ["Cu", "2h", 0.5, 0.5, 0.153]]}}, "values": {"formation_energy_eV_per_atom": -0.196, "energy_above_hull_meV_per_atom": 3, "cohesive_energy_eV_per_atom": 3.79, "band_gap_eV": 0.0, "states_at_fermi_level_per_eV_per_atom": 0.61, "unenhanced_sommerfeld_coefficient_mJ_per_K2_per_mol_of_atoms": 1.45, "density_g_per_cm3": 4.13, "volume_Å3_per_atom": 19.17, "magnetic_order": "none", "dimensions_of_bonding": 3, "is_polar": false, "nearest_neighbours_Å": {"Sc–Cu": 2.76, "Sc–Mg": 3.23}, "neighbours": {"Sc1": "8 Cu at 2.83 Å and 6 Sc (2 at 3.18 and 4 at 3.25 Å)", "Sc2": "4 Cu at 2.76 Å, 5 Sc (1 at 3.18 and 4 at 3.25 Å) and 4 Mg at 3.23 Å", "Mg": "8 Sc at 3.23 Å and 4 Mg at 3.25 Å [cuboctahedron]", "Cu": "8 Sc (4 at 2.76 and 4 at 2.83 Å) and 5 Cu (4 at 3.25 and 1 at 3.30 Å)"}, "shortest_distances_of_other_pairs_Å": {"Mg–Cu": 3.81}, "lowest_mixture_of_other_formulas": [{"formula": "Sc2MgCu2", "space_group": "P4/mbm", "share_of_atoms": 0.417, "formation_energy_eV_per_atom": -0.224, "structure_is_by_analogy": true}, {"formula": "Sc2Cu", "space_group": "Pnma", "share_of_atoms": 0.375, "formation_energy_eV_per_atom": -0.205, "structure_is_by_analogy": true}, {"formula": "Sc2Mg2Cu", "space_group": "I4/mmm", "share_of_atoms": 0.208, "formation_energy_eV_per_atom": -0.134, "structure_is_from": "Alexandria"}], "energy_above_that_mixture_meV_per_atom": 3}, "notes_on_the_results": {"notes": ["The relaxed crystal is itself among the listed phases, one from Alexandria.", "No lower state came from starting with parallel spins."]}, "run_times": {"relaxation_and_ground_state": ["The learned potential PET-MAD, first guess at the structure, which DFT may not use (6 atoms): 11 s on 4 vCPUs (AMD EPYC).", "r²SCAN single point, 5 runs (6 atoms): from 8 s (100 k-points, spin-polarised) to 13 s (726 k-points) on 4 vCPUs (AMD EPYC), summing to 51 s.", "r²SCAN relaxation (6 atoms, 324 k-points, 5 steps): 18 s on 4 vCPUs (AMD EPYC).", "r²SCAN single point with band energies (6 atoms, 392 k-points, bands at 198 k-points): 15 s on 4 vCPUs (AMD EPYC).", "Together these used 6.3 vCPU-minutes."]}}